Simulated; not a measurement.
{"formula": "InVO4", "space_group": "Cmcm", "property": "relaxed structure and ground state", "method": {"name": "r²SCANh", "program": "dft", "in_general": "The crystal is relaxed with density functional theory in a plane-wave PAW code, using r²SCANh, a hybrid of r²SCAN with a tenth of exact exchange, with spin. DFT starts from a learned potential's guess (PET-MAD or PET-OMat) where that lies near the starting structure, and from the starting structure too where the guess goes far. A few collinear magnetic orders are tried wherever a moment survives, and the relaxation keeps the starting symmetry unless such an order lowers it. All this is at 0 K, for perfectly ordered crystals, without zero-point energy, spin–orbit coupling, a Hubbard U or long-range dispersion forces. Here r²SCAN relaxes each crystal first and searches its magnetic orders. r²SCANh then relaxes it again on a coarser k-mesh, and its energy is corrected to the usual mesh by the change that r²SCAN shows between the two. That leaves an error of about 2 meV per atom in an insulator, and up to 20 in a metal. Where both functionals give a crystal no moments and a gap of over 0.15 eV, and r²SCAN shows that the coarser mesh displaces its structure, that is corrected in the same way."}, "structure": {"cell": {"a": 5.726, "b": 8.504, "c": 6.623}, "sites": [["In", "4a", 0, 0, 0], ["V", "4c", 0, 0.3597, 0.25], ["O", "8f", 0, 0.2479, 0.0464], ["O", "8g", 0.2431, 0.9746, 0.25]], "relaxed_in": "r²SCANh", "starting_structure": "a measured one from the Crystallography Open Database", "before_relaxation": {"space_group": "Cmcm", "cell": {"a": 5.765, "b": 8.542, "c": 6.592}, "sites": [["In", "4a", 0, 0, 0], ["V", "4c", 0, 0.3626, 0.25], ["O", "8f", 0, 0.2503, 0.0434], ["O", "8g", 0.2407, 0.9787, 0.25]]}}, "values": {"volume_Å3_per_atom": 13.44, "density_g_per_cm3": 4.73, "band_gap_eV": 4.55, "least_direct_gap_eV": 4.55, "magnetic_order": "none"}, "measured": ["Measured at an unlisted temperature: a = 5.765 Å, b = 8.542 Å and c = 6.592 Å (Touboul and Tolédano, Acta Crystallographica B 36, 240, 1980; COD 2106117). The relaxed volume is 0.7% smaller. In the measured cell, the relaxed fractional coordinates put every atom within 0.04 Å of its measured place."], "notes_on_the_results": {"notes": ["Relaxed InVO₄: space group Cmcm, 12 atoms in the primitive cell, 13.44 Å³ per atom, 4.73 g/cm³", "Neighbours: In has 6 O (2 at 2.13 and 4 at 2.17 Å) [InO₆ octahedron, angles 80 to 100°]. V has 4 O (2 at 1.65 and 2 at 1.77 Å) [VO₄ tetrahedron]. O1 has 1 V at 1.65 Å and 1 In at 2.13 Å (V–O–In 133°). O2 has 1 V at 1.77 Å and 2 In at 2.17 Å. The shortest In–In distance is 3.31 Å and In–V 3.48 Å.", "Formation energy: −2.290 eV per atom, from tetragonal In (space group I4/mmm), bcc V (space group Im-3m) and O₂ molecules.", "Magnetism: no moments.", "r²SCAN had relaxed the crystal to 13.56 Å³ per atom.", "Band gap (r²SCANh): 4.55 eV, direct, at the zone-boundary point k = (0, 1, 0). On this structure r²SCAN's gap is 3.68 eV, and direct. Here k is in the reciprocal axes of the conventional cell."]}, "run_times": {"this_calculation": ["r²SCAN single point, 4 runs (12 atoms): from 6 s (60 k-points, spin-polarised) to 14 s (240 k-points) on 4 vCPUs, summing to 39 s.", "r²SCAN relaxation (12 atoms, 60 k-points, 9 steps): 12 s on 4 vCPUs (AMD EPYC 9R45).", "r²SCANh relaxation (12 atoms, 3×3×3 k-mesh, 6 steps): 30 s on 16 vCPUs (AMD EPYC).", "r²SCAN single point with band energies, 2 runs (12 atoms, 60 k-points): 9 s (bands at 10 k-points) and 21 s (bands at 79 k-points) on 4 vCPUs (Intel Xeon).", "r²SCANh single point with band energies (12 atoms, 45 k-points, bands at 1 k-point): 10 s on 16 vCPUs (AMD EPYC).", "Together these used 16 vCPU-minutes."]}}